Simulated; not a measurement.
{"formula": "ZnMoO4", "space_group": "C2/m", "property": "refractive index and optical absorption", "method": {"name": "r²SCAN by independent particles, moved to HSE06's gap, without excitons, local fields, phonons or spin–orbit coupling", "program": "dft", "known_error": "In our tests on 54 crystals with direct gaps over 1.2 eV, it missed the refractive index measured below the gap by 3% on average, while Abbe numbers were about a quarter too high, and absorption near the edge was often only half the measured."}, "notes": ["The onsets share the error of HSE06's gap. In our tests on 35 oxides of early transition metals to which it gave over 4 eV, HSE06's gap was always wider than the measured one, mostly an edge of absorption, by 1.0 eV on average.", "Coordinates of k are in the reciprocal axes of the conventional cell.", "The remaining notes are on the crystal's structure and ground state.", "In a wide-gap oxide of Ti, V, Nb, Ta, Mo or W, the gap in r²SCAN is typically 0 to 15% below the measured edge of absorption, by our tests."], "caution": "The crystal's structure or ground state is in some doubt; see the notes after the results.", "values": {"refractive_index_at_long_wavelengths": 2.04, "electronic_permittivity": 4.15, "refractive_index_at_589_nm": 2.09, "refractive_index_at_589_nm_by_polarisation": {"along b": 2.08, "at 14° from a": 2.09, "at 31° from c": 2.1}, "birefringence_at_long_wavelengths": 0.018, "birefringence_at_589_nm": 0.02, "abbe_number": 28, "onset_of_direct_absorption_at_1_per_μm_eV": 5.07, "onset_above_band_gap_eV": 0.14, "onset_of_direct_absorption_at_10_per_μm_eV": 5.26, "direct_absorption_at_589_nm_per_μm": 0, "efficiency_of_an_ideal_solar_cell_0.5_μm_thick_by_direct_absorption_percent": 0.0}, "structure": {"cell": {"a": 10.301, "b": 9.296, "c": 7.025, "beta": 107.1}, "sites": [["Zn", "4g", 0, 0.1811, 0], ["Zn", "4i", 0.2025, 0, 0.3574], ["Mo", "4h", 0, 0.2496, 0.5], ["Mo", "4i", 0.2695, 0, 0.904], ["O", "4i", 0.141, 0, 0.0393], ["O", "4i", 0.1982, 0, 0.6435], ["O", "8j", 0.0414, 0.1526, 0.3026], ["O", "8j", 0.1347, 0.3444, 0.029], ["O", "8j", 0.1418, 0.3553, 0.6091]], "relaxed_in": "r²SCAN", "starting_structure": "a guess, made by putting other elements into another crystal's structure, and relaxing or resizing it with learned potentials"}, "ground_state": {"method": "r²SCAN", "program": "dft", "energy_above_hull_meV_per_atom": 14, "magnetic_order": "none"}, "notes_on_the_results": {"notes": ["Every transition is moved up by 1.15 eV, which makes the least direct gap 5.03 eV, as in HSE06. The band gap in HSE06 is 4.93 eV, and without phonons nothing is absorbed between the two.", "The transition across r²SCAN's least direct gap, at a point near k = (0.31, 0, 0.17), is weak: its Kane energy 2|p|²/m is 0.05 eV, as a mean over polarisations. The first transition at that point whose mean Kane energy is 1 eV or more lies 1.20 eV higher.", "Some polarisation reaches 1 per μm at 5.04 eV, and at 5.20 eV all of them do, a spread of 0.16 eV. The first polarisation lies along b and the last at 44° from c, 90° apart.", "Up to 12 eV, the mean ε₂, smoothed, has peaks of 5.7 at 6.1 eV and 6.7 at 8.2 eV.", "The remaining notes are on the crystal's structure and ground state.", "The crystal lies 14 meV per atom above another structure of this formula, one from the Materials Project in space group P2/c.", "Another structure of this formula, a measured one (COD 1528282) in space group P-1, lies 13 meV per atom below the crystal."]}, "run_times": {"this_property": ["HSE06 single point with band energies (24 atoms, 18 k-points, bands at 6 k-points): 26 s on 16 vCPUs (AMD EPYC).", "r²SCAN single point with independent-particle optics, 2 runs (24 atoms, 48 k-points): 33 s (1 k-point for the optics, 61 empty bands) and 8.3 min (90 empty bands) on 4 vCPUs (AMD EPYC).", "Together these used 42 vCPU-minutes."]}}